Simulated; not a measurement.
{"material": "amorphous Si₅₉C₄₁ at 2.500 g/cm³", "nominal_atomic_percent": {"C": 41.0, "Si": 59.0}, "how_its_cells_were_made": "Learned potentials (NEPs) cooled 6 melts of about 100 atoms (starting temperature 3400 to 3700 K) at 120 to 500 K/ps, at the stated density. Of several coolings of each, the amorphous one of lowest energy was annealed by the learned potential PET-MAD. The amorphous ones were 6 from the NEP fitted to PBEsol. VASP, in r²SCAN+rVV10 without spin, then relaxed each glass's atoms at 0 K. Springs hindered gas molecules from forming while it was hot. The density is an input. So fast a quench leaves far more dangling bonds than a real film has, and the composition may really crystallise or unmix.", "cells": 6, "density": {"method": "It's an input.", "g_per_cm3": 2.5}, "pressure": {"method": "The static pressure at that density, in r²SCAN+rVV10 by our DFT code.", "known_error": "It was within 1.5 GPa of VASP's in 19 films. It depends on the quench, and isn't a prediction of a deposited film's stress.", "gpa": -8.4}, "thermal_conductivity": {"method": "Calculated by the harmonic theory of Allen and Feldman, in r²SCAN+rVV10 without spin, by our plane-wave PAW DFT code. That relaxed each cell's atoms again at its volume, to 0.003 eV/Å, and found its force constants by perturbation theory, at 500 eV and the k-point (¼, ¼, ¼). They were interpolated to 4×4×4 wavevectors, with the long-ranged forces of the Born charges. Those forces are left out in cells 1, 2, 3, 4 and 6, where the filled and empty levels at that k-point, which may be a defect's, lie within 0.5 eV, and the levels there are smeared by 0.05 eV. A mode's diffusivity sums its couplings to the others by the heat flux, and we gave that sum's delta function a Gaussian's standard deviation of 1.5 meV, which is four spacings of the lower half of the modes. The modes have Bose–Einstein statistics, and the structure is frozen at every temperature. Anharmonicity, the long free paths of sound waves, any electrons' heat and a film's interfaces are left out.", "known_error": "It failed its check, and can read far too low. For 17 films of silicon nitride, silicon and carbon at room temperature, it gave a median 0.7 of the measured value, and 0.4 to 1.0 for eight in ten. It told them apart no better than one constant does. Hydrogenated silicon came out at a third of the measured value, and a bulk diamond-like carbon at under a tenth. Three carbon films read 0.8 to 1.5 at room temperature, and 0.4 to 0.9 at 100 K.", "numerical_tests": "In tests on ten networks' cells, more k-points moved the value at 300 K by 1% or less, and the Born charges' forces by up to 3%. Twice the atoms raised silicon's by 11%. VASP's force constants, with our own sum, agreed within about 1% in one cell.", "cautions": ["Some of these results are doubtful; see the notes after them."], "at_300_k_w_per_m_k": 1.0, "its_standard_error_over_the_cells": 0.01, "by_cell_at_300_k_w_per_m_k": {"1": 0.99, "2": 0.959, "3": 1.02, "4": 0.987, "5": 1.03, "6": 1.02}, "thermal_diffusivity_at_300_k_mm2_per_s": 0.526, "by_temperature_w_per_m_k": {"100 K": 0.447, "150 K": 0.679, "200 K": 0.832, "250 K": 0.933, "300 K": 1.0, "400 K": 1.08, "500 K": 1.12, "600 K": 1.15}, "notes_on_the_results": {"cautions": ["In every cell, halving or doubling the Gaussian changes the value at 100 K by 17 to 21%."]}}, "minimum_thermal_conductivity": {"method": "Cahill and Pohl's formula, for comparison, with the speeds of sound from Voigt's averages of VASP's r²SCAN+rVV10 elastic constants. For those a learned potential proposed how the ions follow a strain.", "known_error": "For 17 films, the value at 300 K was a median 0.75 of the measured one, and 0.55 to 1.5 for eight in ten. It told them apart no better than one constant does.", "longitudinal_and_transverse_speeds_km_per_s": [9.12, 5.8], "at_300_k_w_per_m_k": 1.4, "at_high_temperature_w_per_m_k": 2.0}, "thermodynamics": {"method": "Our harmonic sums over the same r²SCAN+rVV10 modes of our DFT code, at constant volume.", "known_error": "They weren't checked against measurements. They leave out anharmonicity, expansion, the glass transition and the configurational entropy.", "heat_capacity_j_per_g_k": {"100 K": 0.202, "150 K": 0.38, "200 K": 0.536, "250 K": 0.662, "300 K": 0.76, "400 K": 0.894, "500 K": 0.974, "600 K": 1.02}, "vibrational_entropy_at_300_k_j_per_k_and_mole_of_atoms": 12.9, "zero_point_energy_mev_per_atom": 88.9}, "vibrations": {"method": "Our sums over the same harmonic r²SCAN+rVV10 modes and Allen–Feldman diffusivities of our DFT code, with the cells pooled. A participation ratio is 1 where all atoms share a mode's energy equally.", "known_error": "They weren't checked against measurements. In four cells of various glasses, VASP's wavenumbers agreed within about 5 cm⁻¹ (root mean square). So small a cell describes the lowest band poorly, and overstates a localised mode's participation ratio.", "columns": ["per cent of the modes", "their mean diffusivity in mm²/s", "per cent of the conductivity at 300 K", "their mean participation ratio at Γ", "per cent of the infrared intensity at Γ, by the Born charges of cell 5"], "by_wavenumber_per_cm": {"0 to 100": [1.0, 3.506, 10.2, 0.07, 0.3], "100 to 200": [9.2, 0.953, 24.3, 0.32, 0.9], "200 to 300": [16.7, 0.656, 28.2, 0.43, 1.9], "300 to 400": [16.8, 0.556, 21.7, 0.42, 2.7], "400 to 500": [13.7, 0.364, 10.0, 0.38, 4.9], "500 to 600": [10.9, 0.149, 2.8, 0.26, 7.0], "600 to 700": [10.1, 0.082, 1.1, 0.14, 28.9], "700 to 800": [11.8, 0.097, 1.2, 0.15, 36.8], "800 to 900": [6.9, 0.068, 0.4, 0.1, 11.9], "900 to 1000": [2.2, 0.011, 0.0, 0.03, 3.0], "1000 to 1100": [0.6, 0.003, 0.0, 0.02, 1.6], "1300 to 1400": [0.1, 0.0, 0.0, 0.02, 0.0], "1400 to 1500": [0.1, 0.0, 0.0, 0.02, 0.0]}}, "run_times": ["r²SCAN+rVV10 relaxation, perturbation theory and Allen–Feldman sums in our DFT code, 5 runs (100 atoms): 344 to 479 s each on 16 vCPUs (AMD EPYC).", "r²SCAN+rVV10 relaxation, perturbation theory with a field and Allen–Feldman sums in our DFT code (100 atoms): 704 s on 16 vCPUs (AMD EPYC)."]}